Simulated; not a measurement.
{"formula": "MgIr2In4", "space_group": "R-3m", "property": "optical response and colour of a metal", "method": {"name": "r²SCAN", "program": "dft", "known_error": "In our tests on 21 metals, its reflectance near 633 nm missed the measured one by 4 percentage points in the median, but by 19 to 28 in copper, TiN and AuAl₂, and in an earlier test by 38 in VN."}, "notes": ["The spectrum is that of independent particles, without local fields or spin–orbit coupling. The free electrons' damping isn't calculated, but taken as 0.1 eV. The transitions between bands are smeared by 0.1 eV, and their lifetimes, which would smooth peaks and dips, are left out.", "A reflectance is a flat surface's at normal incidence, and the colour is that of its mirror reflection in daylight. They and ε are means over polarisations. The film is free-standing and has that mean ε, and the sunlight is AM1.5G. The sphere is far smaller than the wavelength, and a value for a range is a mean over photon energy.", "The lowest plasmon is taken as the first energy at which ε₁ rises through zero with an ε₂ under 2, or under 5 if that zero is sharp. The strongest peak of energy loss can lie far higher. Over 8 eV ε₁ often grazes zero, so the plasmon can be many eV wide, and another zero could have counted. Its energy hasn't been tested against measurement."], "structure": {"cell": {"a": 4.508, "c": 26.961}, "sites": [["Mg", "3a", 0, 0, 0], ["Ir", "6c", 0, 0, 0.0968], ["In", "6c", 0, 0, 0.1996], ["In", "6c", 0, 0, 0.4026]], "relaxed_in": "r²SCAN", "starting_structure": "a calculated one from the Alexandria database"}, "values": {"unscreened_plasma_energy_of_free_electrons_eV": 4.85, "least_unscreened_plasma_energy_over_polarisations_eV": 3.85, "polarisation_of_plasmon_and_onset": "across c", "lowest_plasmon_eV": 13.25, "interband_onset_eV": null, "reflectance_percent": {"450 nm": 57, "550 nm": 57, "633 nm": 62, "650 nm": 63}, "permittivity_at_633_nm": {"ε1": -8.4, "ε2": 17}, "interband_ε2": {"0.5 eV": 57, "0.75 eV": 38, "1 eV": 37, "1.25 eV": 25, "1.5 eV": 21, "2 eV": 15, "3 eV": 7.3, "5 eV": 4.8}, "plasmonic_quality_−ε1/ε2_at_633_nm": 0.51, "colour_CIELAB": {"L*": 81, "a*": 2, "b*": 2, "C*": 3}, "sunlight_absorbed_by_an_opaque_piece_percent": 36, "daylight_through_a_10_nm_film_percent": 29, "width_of_hyperbolic_range_eV": 0.0, "absorption_of_a_small_sphere_in_water_um2_per_um3": {"400 to 700 nm": 22, "700 to 1350 nm": 5.5}, "mean_interband_ε2_from_800_to_2500_nm": 34}, "ground_state": {"method": "r²SCAN", "program": "dft", "energy_above_hull_meV_per_atom": 77, "magnetic_order": "none"}, "notes_on_the_results": {"notes": ["The free electrons' plasma energy is 4.85 eV (5.3 across c and 3.8 along c). The plasmon is given for light polarised across c, where the crystal conducts best. That polarisation's ε₁ first rises through zero at 5.69 eV, but with an ε₂ of 4.2 that is too damped to count as a plasmon. With such a loss a zero counts only if its width is under a fifth of its energy, and this one's width is 2.46 eV. The lowest zero that is sharp, or has little loss, is the plasmon at 13.25 eV.", "For light polarised across c, the ε₂ of the transitions between bands is already over 1 at 0.3 eV, the lowest energy that is looked at, so no onset is given. A clear window, in which it stays under 1 just above the plasmon, is looked for only where the plasmon lies under 5 eV.", "At 633 nm, depending on the polarisation, it reflects 64% across c and 60% along c, a contrast of 3 points by the unrounded values.", "Between 0.5 and 5 eV, a small sphere of it in water absorbs with its most prominent peak at 4.72 eV, where its cross-section for each volume is 99 μm² per μm³ and ε is −2.2 + 3.8i for the polarisation that absorbs most. The sphere's plasmon needs ε₁ near −3.5 and a small ε₂.", "From 2.99 eV to 3.96 eV, ε₁ is negative for one polarisation and positive for another, and that is the widest of several such stretches. But to count as hyperbolic it has to be larger in size than ε₂ in both, and no such range is 0.05 eV wide. Within that stretch it comes nearest at 3.52 eV, where ε is −2.8 + 9.5i across c and 1.5 + 7.7i along c."]}, "run_times": {"this_property": ["r²SCAN single point with independent-particle optics (7 atoms, 400 k-points, 105 bands, k·p interpolation between the k-points): 65 s on 4 vCPUs (Intel Xeon)."]}}